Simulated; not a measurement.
{"formula": "K3SrPu2O9", "space_group": "Cm", "property": "electric field gradients and quadrupole couplings", "method": {"name": "r²SCAN+U (U = 1 eV on Pu)", "program": "dft", "known_error": "In our tests on 74 crystals, none a known magnet or with a U, 83 quadrupole couplings lay typically 10% from the measured ones, but small ones can be far off, and in four salts with nearly degenerate d orbitals Fe's Mössbauer splittings were mostly 1.6 to 3 times too large."}, "notes": ["The gradients are for atoms at rest. Vzz is the tensor's principal value of largest size. A coupling is the size of eQVzz/h, for the isotope's tabulated quadrupole moment Q (Stone, IAEA, INDC(NDS)-0833, 2021). A site's number counts its element's sites in the structure's order.", "Spin–orbit coupling is left out, which can move the gradients at and beside Pu. In our tests it moved some heavy elements' by next to nothing, and Bi's in Bi₂Se₃ by over half.", "The gradients are those of the magnetic state, whose order, uneven filling of the orbitals or slight distortion can give a site a gradient or an asymmetry that the structure's symmetry forbids. Where it makes a site's atoms differ, the largest is given. An NQR line leaves out the hyperfine field of that order, which would split it.", "The remaining notes are on the crystal's structure and ground state.", "With spin–orbit coupling a gap in r²SCAN+U is usually too narrow, so it needn't be nearer the real one than the gap without.", "r²SCAN+U can choose the wrong magnetic order, or give one to a crystal that really has none.", "With a U, an order of the f orbitals can distort a crystal far more than it really does."], "caution": "Some of these results are doubtful; see the notes after them.", "values": {"sites": {"K1": {"Vzz_1e21_V_per_m2": -0.33, "asymmetry": 0.38, "Vzz_axis": "towards a neighbouring O", "isotope": "39K", "quadrupole_coupling_size_MHz": 0.474, "highest_NQR_line_MHz": 0.243}, "K2": {"Vzz_1e21_V_per_m2": -1.18, "asymmetry": 0.54, "Vzz_axis": "at 12° to its shortest bond (to O)", "isotope": "39K", "quadrupole_coupling_size_MHz": 1.73, "highest_NQR_line_MHz": 0.905}, "K3": {"Vzz_1e21_V_per_m2": 0.89, "asymmetry": 0.8, "Vzz_axis": "at 82° to its shortest bond (to O)", "isotope": "39K", "quadrupole_coupling_size_MHz": 1.29, "highest_NQR_line_MHz": 0.713}, "Sr": {"Vzz_1e21_V_per_m2": -2.79, "asymmetry": 0.0, "isotope": "87Sr", "quadrupole_coupling_size_MHz": 20.6, "highest_NQR_line_MHz": 3.43}, "Pu1": {"Vzz_1e21_V_per_m2": null}, "Pu2": {"Vzz_1e21_V_per_m2": null}, "O1": {"Vzz_1e21_V_per_m2": 5.39, "asymmetry": 0.08, "isotope": "17O", "quadrupole_coupling_size_MHz": 3.34, "highest_NQR_line_MHz": 1.0}, "O2": {"Vzz_1e21_V_per_m2": 6.92, "asymmetry": 0.05, "isotope": "17O", "quadrupole_coupling_size_MHz": 4.28, "highest_NQR_line_MHz": 1.28}, "O3": {"Vzz_1e21_V_per_m2": -1.85, "asymmetry": 0.72, "isotope": "17O", "quadrupole_coupling_size_MHz": 1.15, "highest_NQR_line_MHz": 0.318}, "O4": {"Vzz_1e21_V_per_m2": 3.85, "asymmetry": 0.88, "isotope": "17O", "quadrupole_coupling_size_MHz": 2.38, "highest_NQR_line_MHz": 0.643}, "O5": {"Vzz_1e21_V_per_m2": 7.17, "asymmetry": 0.18, "isotope": "17O", "quadrupole_coupling_size_MHz": 4.44, "highest_NQR_line_MHz": 1.32}, "O6": {"Vzz_1e21_V_per_m2": 4.09, "asymmetry": 0.17, "isotope": "17O", "quadrupole_coupling_size_MHz": 2.53, "highest_NQR_line_MHz": 0.755}}}, "structure": {"cell": {"a": 10.649, "b": 6.08, "c": 7.534, "beta": 90.41}, "sites": [["K", "2a", 0, 0, 0], ["K", "2a", 0.3329, 0, 0.3338], ["K", "2a", 0.6664, 0, 0.6549], ["Sr", "2a", 0.0013, 0, 0.4957], ["Pu", "2a", 0.3334, 0, 0.839], ["Pu", "2a", 0.6693, 0, 0.1545], ["O", "2a", 0.1998, 0, 0.6689], ["O", "2a", 0.4707, 0, 0.0152], ["O", "2a", 0.8326, 0, 0.284], ["O", "4b", 0.1019, 0.2751, 0.3122], ["O", "4b", 0.2359, 0.2511, 0.9793], ["O", "4b", 0.4207, 0.2274, 0.7025]], "relaxed_in": "r²SCAN+U (U = 1 eV on Pu)", "starting_structure": "a calculated one from the Alexandria database"}, "ground_state": {"method": "r²SCAN+U", "program": "dft", "energy_above_hull_meV_per_atom": 55, "magnetic_order": "ferrimagnetic"}, "notes_on_the_results": {"notes": ["In 10²¹ V/m², Vzz comes out as +28.6 (asymmetry 0.51) at Pu1 and +14.2 (asymmetry 0.79) at Pu2. That isn't given as a value, since the f shell may be partly filled, and this calculation can't be relied on for which of its orbitals are filled.", "Where the asymmetry is near 1, Vzz's sign and axis say little.", "The remaining notes are on the crystal's structure and ground state.", "The crystal's relaxation began in space group P-3m1 with 15 atoms in the primitive cell, and didn't keep that symmetry.", "The ground state's moments on plutonium are the spins alone, without the orbital moments that spin–orbit coupling brings. The real moments on plutonium, and their order, may be quite different, or they may vanish.", "The electrons with a U may settle in several states, and this is the lowest that a search found in this cell."]}, "run_times": {"this_property": ["r²SCAN+U single point with electric field gradients (15 atoms, 144 k-points, spin-polarised): 53 s on 16 vCPUs (Intel Xeon)."]}}